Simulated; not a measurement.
{"formula": "Ca2RhPt3Ge4", "space_group": "P-4m2", "property": "relaxed structure and formation energy", "method": {"name": "r²SCAN", "program": "our DFT code", "known_error": "On alloys and other crystals with few anions or none in our tests, it missed measured formation enthalpies by 0.05 eV per atom and volumes by 1.5% on average. Its competing phases and elements may have used any of our builds. Put on one zero, their energies agreed within 0.13 meV per atom in nine of ten, but about one magnetic run in fifty ended in another state."}, "notes": ["A learned potential took the relaxation's first steps, and DFT finished it. No distortion of lower symmetry was looked for, except any that an order of spins or orbitals brings, so the crystal may be unstable against one.", "The values with spin–orbit coupling rest on a further run, with no atom moved. All the others leave it out. In our tests on six compounds, our DFT code and VASP differed by 0.01 eV per atom on average in the coupling's effect on the formation energy.", "The hull is built from a list of measured and predicted phases of these elements, in the same method. Most of those were relaxed by a learned potential and then loosely by DFT, which in a few left the potential's cell as it was.", "In our tests the cohesive energies of 22 transition metals missed by 0.4 eV per atom on average, and a compound carries its elements' errors in proportion.", "The states at the Fermi level are averaged over about 0.1 eV.", "A label such as Pt1 counts that element's sites, in the structure's order.", "The formation energy is relative to fcc Ca, fcc Rh, fcc Pt and diamond Ge.", "Our list of phases has no other structure of this formula, so none was compared."], "structure": {"cell": {"a": 4.179, "c": 10.517}, "sites": [["Ca", "2g", 0, 0.5, 0.2512], ["Rh", "1a", 0, 0, 0], ["Pt", "1b", 0.5, 0.5, 0], ["Pt", "2g", 0, 0.5, 0.634], ["Ge", "1c", 0.5, 0.5, 0.5], ["Ge", "1d", 0, 0, 0.5], ["Ge", "2g", 0, 0.5, 0.8687]], "relaxed_in": "r²SCAN", "before_relaxation": {"source": "a calculated one from the Alexandria database", "space_group": "P-4m2", "cell": {"a": 4.19, "c": 10.725}, "sites": [["Ca", "2g", 0, 0.5, 0.2507], ["Rh", "1a", 0, 0, 0], ["Pt", "1b", 0.5, 0.5, 0], ["Pt", "2g", 0, 0.5, 0.637], ["Ge", "1c", 0.5, 0.5, 0.5], ["Ge", "1d", 0, 0, 0.5], ["Ge", "2g", 0, 0.5, 0.8682]]}}, "values": {"formation_energy_eV_per_atom": -0.85, "energy_above_hull_meV_per_atom": 3, "cohesive_energy_eV_per_atom": 5.07, "band_gap_eV": 0.0, "states_at_fermi_level_per_eV_per_atom": 0.34, "unenhanced_sommerfeld_coefficient_mJ_per_K2_per_mol_of_atoms": 0.81, "density_g_per_cm3": 9.57, "volume_Å3_per_atom": 18.37, "magnetic_order": "none", "formation_energy_with_spin_orbit_eV_per_atom": -0.838, "band_gap_with_spin_orbit_eV": 0.0, "states_at_fermi_level_with_spin_orbit_per_eV_per_atom": 0.35, "dimensions_of_bonding": 3, "is_polar": false, "nearest_neighbours_Å": {"Pt–Ge": 2.47, "Rh–Ge": 2.5, "Ca–Pt": 3.19}, "neighbours": {"Ca": "6 Pt (4 at 3.19 and 2 at 3.37 Å), 8 Ge (4 at 3.21 and 4 at 3.35 Å) and 2 Rh at 3.37 Å", "Rh": "4 Ge at 2.50 Å, 4 Pt at 2.96 Å and 4 Ca at 3.37 Å", "Pt1": "4 Ge at 2.50 Å, 4 Rh at 2.96 Å and 4 Ca at 3.37 Å", "Pt2": "5 Ge (1 at 2.47 and 4 at 2.52 Å) and 4 Ca at 3.19 Å", "Ge1 and Ge2": "4 Pt at 2.52 Å, 4 Ge at 2.96 Å and 4 Ca at 3.35 Å [distorted cuboctahedron]", "Ge3": "3 Pt (1 at 2.47 and 2 at 2.50 Å), 2 Rh at 2.50 Å and 4 Ca at 3.21 Å"}, "lowest_mixture_of_other_formulas": [{"formula": "CaPt2Ge2", "space_group": "P2_1/c", "share_of_atoms": 0.75, "formation_energy_eV_per_atom": -0.848, "structure_is_from": "OQMD"}, {"formula": "CaRh2Ge2", "space_group": "I4/mmm", "share_of_atoms": 0.25, "formation_energy_eV_per_atom": -0.867, "structure_is_from": "the Materials Project"}], "energy_above_that_mixture_meV_per_atom": 3}, "notes_on_the_results": {"notes": ["No lower state came from starting with parallel or opposed spins."]}, "run_times": {"relaxation_and_ground_state": ["The learned potential PET-MAD, first guess at the structure, which DFT may not use (10 atoms): 14 s on 4 vCPUs (AMD EPYC).", "Our DFT code, r²SCAN single point, 8 runs (10 atoms): from 14 s (200 k-points, light settings) to 28 s (486 k-points) on 4 vCPUs (AMD EPYC), summing to 2.9 min.", "Our DFT code, r²SCAN single point, 3 runs (20 atoms, spin-polarised, light settings): from 16 s (98 k-points) to 33 s (128 k-points) on 16 vCPUs (AMD EPYC), summing to 69 s.", "Our DFT code, r²SCAN relaxation (10 atoms, 196 k-points, 6 steps): 30 s on 4 vCPUs (AMD EPYC).", "Our DFT code, r²SCAN single point with band energies (10 atoms, 256 k-points, bands at 126 k-points): 14 s on 16 vCPUs (AMD EPYC).", "Our DFT code, r²SCAN single point with density of states (10 atoms, 147 k-points, 1,176-point k-mesh for the density of states): 35 s on 4 vCPUs (AMD EPYC).", "Our DFT code, r²SCAN+SOC single point with density of states (10 atoms, 147 k-points, 1,176-point k-mesh for the density of states): 47 s on 16 vCPUs (AMD EPYC).", "Together these used 51 vCPU-minutes."]}}